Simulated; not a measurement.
{"material": "amorphous Si₈₅Ge₁₅ oxide", "nominal_atomic_percent": {"Ge": 5.0, "O": 66.67, "Si": 28.33}, "how_its_cells_were_made": "The learned potential PET-MAD-S 1.6 cooled 6 melts of about 99 atoms (starting temperature 4200 to 4500 K) at 92 to 99 K/ps, with its pressure corrected to DFT's, to 45% of their starting temperature, and then to 300 K in a few ps. VASP, in r²SCAN+rVV10 without spin, then relaxed each glass's atoms and volume at 0 K. Springs kept the hot anions from pairing. So fast a quench leaves more disorder than a real glass has, and the composition may really crystallise or unmix.", "cell": "Number 5 of 6. One cell's values scatter about the glass's.", "atoms_in_the_cell": {"Ge": 5, "O": 66, "Si": 28}, "structure": {"method": "A learned potential's quench, last relaxed in r²SCAN+rVV10 by our DFT code.", "cubic_cell_side_angstrom": 11.587, "positions_angstrom": {"Ge": [[3.47, 10.58, 2.21], [7.73, 8.05, 6.97], [0.57, 7.68, 9.15], [3.7, 3.65, 0.21], [10.58, 5.2, 8.39]], "O": [[7.45, 6.95, 8.29], [2.67, 0.01, 3.43], [3.02, 11.1, 0.6], [0.47, 2.66, 9.28], [7.76, 0.62, 6.01], [9.34, 5.24, 0.46], [7.54, 9.67, 2.83], [1.05, 10.72, 6.19], [5.77, 10.28, 4.7], [3.83, 9.51, 6.24], [3.69, 1.96, 11.48], [10.2, 1.14, 9.61], [8.94, 7.1, 6.12], [10.57, 10.94, 7.77], [8.12, 0.13, 8.57], [8.1, 7.21, 1.78], [8.92, 4.75, 8.17], [2.96, 8.96, 2.55], [3.3, 4.94, 8.17], [11.55, 8.42, 10.58], [9.41, 8.08, 3.82], [11.0, 8.78, 5.85], [1.77, 1.64, 1.62], [2.12, 2.95, 7.07], [4.53, 6.85, 2.61], [4.61, 6.35, 10.02], [2.0, 6.83, 9.62], [10.76, 0.63, 0.29], [6.74, 7.49, 3.98], [6.08, 8.36, 6.47], [6.96, 0.65, 3.5], [10.34, 11.52, 5.22], [0.02, 1.58, 6.83], [6.64, 2.8, 5.05], [10.18, 9.66, 0.9], [9.55, 10.05, 9.96], [10.87, 3.04, 11.47], [0.54, 10.93, 2.15], [5.93, 10.88, 7.27], [4.28, 7.08, 5.14], [0.19, 1.44, 3.7], [2.92, 4.32, 1.67], [3.71, 7.4, 7.77], [2.49, 4.63, 10.89], [9.73, 0.05, 2.64], [0.36, 5.22, 0.9], [9.09, 2.01, 4.25], [2.12, 5.32, 5.8], [6.96, 6.22, 11.29], [4.38, 3.84, 6.04], [1.11, 8.96, 8.08], [11.45, 4.2, 7.29], [11.07, 6.87, 8.03], [6.75, 4.93, 6.63], [5.2, 10.71, 2.21], [11.35, 6.46, 4.93], [1.99, 6.7, 3.51], [8.28, 9.7, 6.95], [2.44, 6.84, 0.98], [11.03, 5.3, 10.06], [1.3, 0.95, 10.73], [6.5, 4.69, 9.22], [5.3, 4.23, 11.51], [1.88, 7.93, 5.83], [9.09, 7.71, 11.02], [5.75, 5.1, 4.21]], "Si": [[7.53, 11.16, 7.2], [1.38, 6.46, 4.96], [0.81, 9.16, 6.53], [11.37, 1.69, 10.62], [5.84, 5.39, 10.52], [6.4, 10.74, 3.28], [7.42, 5.32, 8.05], [7.6, 1.55, 4.7], [10.09, 8.98, 11.02], [5.88, 4.14, 5.51], [5.42, 9.82, 6.17], [1.29, 0.65, 2.8], [0.62, 2.8, 7.72], [5.36, 6.64, 3.98], [11.3, 0.06, 6.51], [2.99, 7.36, 2.4], [7.95, 8.13, 3.08], [10.77, 4.63, 11.52], [10.16, 7.59, 5.16], [2.98, 4.25, 6.75], [10.24, 0.89, 3.93], [2.42, 0.99, 0.26], [8.4, 6.57, 0.34], [9.64, 11.37, 9.04], [3.39, 6.33, 8.97], [1.96, 5.3, 0.72], [10.68, 11.13, 1.41], [3.56, 7.93, 6.29]]}}, "density": {"method": "The volume that VASP's r²SCAN+rVV10 gave after the learned potential's quench.", "known_error": "It was 4% from the measured density (root mean square) in 45 oxide glasses and dense films.", "caution": "Some of these results are doubtful; see the notes after them.", "g_per_cm3": 2.35, "notes_on_the_results": {"caution": ["In this cell, 11% of the volume lies over 2.2 Å from any atom, where another cell of this glass has 4%. Such holes can put the density, the conductivity and the dielectric constants far under a dense film's."]}}, "thermal_conductivity": {"method": "Calculated by the harmonic theory of Allen and Feldman, in r²SCAN+rVV10 without spin, by our plane-wave PAW DFT code. That relaxed the cell's atoms again at its volume, to 0.003 eV/Å, and found its force constants by perturbation theory, at 500 eV and Γ. They were interpolated to 4×4×4 wavevectors, with the long-ranged forces of the Born charges. A mode's diffusivity sums its couplings to the others by the heat flux, and we gave that sum's delta function a Gaussian's standard deviation of 1.5 meV, which is four spacings of the lower half of the modes. The modes have Bose–Einstein statistics, and the structure is frozen at every temperature. Anharmonicity, the long free paths of sound waves, any electrons' heat and a film's interfaces are left out.", "known_error": "It usually reads low, and it failed its check on films. For about 55 bulk oxide glasses at room temperature, it gave a median 0.8 of the measured value, and 0.65 to 1.1 for eight in ten. About a quarter of those were measured as diffusivities, which we multiplied by our own heat capacities. For 19 oxide and nitride films the median was 0.8 too, but that range was 0.5 to 1.6, and it predicted the changes between one laboratory's films no better than assuming none. In–Zn and In–Ga–Zn oxides read 0.45 to 0.75, and no oxide of Hf or Zr could be checked. Other temperatures are nearly unchecked, and the cold values can be much lower still, as Si₃N₄'s was at 100 K.", "at_300_k_w_per_m_k": 0.764, "along_x_y_and_z_at_300_k_w_per_m_k": [0.898, 0.735, 0.657], "by_temperature_w_per_m_k": {"100 K": 0.396, "150 K": 0.543, "200 K": 0.641, "250 K": 0.711, "300 K": 0.764, "400 K": 0.835, "500 K": 0.879, "600 K": 0.908}}, "dielectric_response": {"method": "Perturbation theory in r²SCAN+rVV10 by our DFT code, on a shifted 2×2×2 mesh, with the ions' part from the harmonic modes at Γ. One soft mode can dominate that part in a cell.", "known_error": "These weren't themselves checked against measurements. In 356 oxide cells both constants were a median 2% above those of a method in VASP, whose static constant erred by about 25% against measured oxides. That one was 1.6 to 1.8 times too high for five of nine films with much La or Zr, and only 0.4 to 0.6 of the four highest measured constants, those of Nb₂O₅, SrTa₂O₆, LaLuO₃ and a bismuth borate.", "electronic_dielectric_constant": 2.15, "static_dielectric_constant": 3.95, "mean_born_charges_e": {"Ge": 3.04, "O": -1.59, "Si": 3.21}}, "run_times": ["r²SCAN+rVV10 relaxation, perturbation theory with a field and Allen–Feldman sums in our DFT code (99 atoms): 519 s on 16 vCPUs (AMD EPYC)."]}